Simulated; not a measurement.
{"formula": "K2PbCu(NO2)6", "space_group": "Fmmm", "property": "phonon spectrum", "method": {"name": "harmonic phonons by finite displacements in r²SCAN", "program": "The DFT code for the forces and phonopy 4.13 for the dynamical matrices, with our own scripts for the force constants, their interpolation and the sums", "known_error": "In our tests of r²SCAN on magnetic insulators, mostly with a U, the highest optical frequency at Γ, without any longitudinal shift, was typically 1% from the measured one and at worst 35% (17 crystals), and the entropy, which lacks the spins' part, up to 22% too low (4). Those tests had phonopy's usual interpolation, and not this one, which hasn't been tested against measurement. It's least sure for the softest sound waves, which it can make too stiff or too soft, and so for the displacements, above all in layers, chains or molecules."}, "notes": ["The force constants are from frozen waves at 5 distinct wavevectors, on a superlattice that is at least 14 Å across.", "The LO–TO splitting is from Born charges and ε∞ found by perturbation theory with PBEsol+U, on the crystal as relaxed in PBEsol+U, with a U of 7 eV on Cu, so the longitudinal modes and the highest frequency are less sure than the rest.", "The sums over the modes are given whether or not the crystal survives to each temperature, and leave out anharmonicity, thermal expansion and the spins' part.", "An instability between the calculated wavevectors could be missed, as could a weak one to a uniform strain.", "The Debye temperature is that of a Debye spectrum with the same mean frequency, and can lie far from the usual one, which rests on the sound waves.", "Wavevectors q are in the reciprocal axes of the conventional cell.", "The vibrations are calculated without spin–orbit coupling, which can shift them with such heavy atoms.", "The remaining notes are on the crystal's structure and ground state.", "r²SCAN can choose the wrong magnetic order, or give one to a crystal that really has none."], "caution": "The crystal's structure or ground state is in some doubt; see the notes after the results.", "structure": {"cell": {"a": 10.452, "b": 10.48, "c": 10.989}, "sites": [["K", "8f", 0.25, 0.25, 0.25], ["Pb", "4a", 0, 0, 0], ["Cu", "4b", 0, 0, 0.5], ["N", "8g", 0.3057, 0, 0], ["N", "8h", 0, 0.3055, 0], ["N", "8i", 0, 0, 0.2899], ["O", "16m", 0, 0.1016, 0.2303], ["O", "16n", 0.2451, 0, 0.0971], ["O", "16o", 0.1021, 0.245, 0]], "relaxed_in": "r²SCAN", "starting_structure": "a measured one from the Crystallography Open Database"}, "values": {"has_imaginary_modes": false, "highest_frequency_cm-1": 1402, "optical_frequencies_at_gamma_cm-1": [59, 60, 65, 66, 66, 69, 71, 74, 79, 80, 82, 92, 97, 97, 98, 102, 102, 104, 108, 108, 121, 140, 146, 147, 157, 164, 167, 171, 172, 184, 187, 194, 205, 236, 256, 257, 259, 264, 267, 276, 301, 369, 382, 407, 414, 829, 834, 834, 834, 836, 852, 1293, 1320, 1335, 1337, 1344, 1349, 1354, 1363, 1369, 1377, 1381, 1391], "frequencies_at_zone_boundary_cm-1": {"q = (0, 0, 1)": [33, 35, 49, 52, 54, 55, 66, 68, 72, 73, 85, 85, 91, 91, 92, 96, 97, 99, 99, 110, 114, 115, 122, 126, 134, 134, 138, 147, 160, 166, 168, 173, 182, 194, 199, 215, 250, 255, 256, 258, 259, 267, 270, 302, 370, 382, 407, 414, 830, 834, 834, 836, 836, 850, 1297, 1317, 1334, 1341, 1346, 1353, 1356, 1363, 1363, 1386, 1389, 1402], "q = (0, 1, 0)": [38, 43, 52, 55, 61, 61, 62, 62, 63, 69, 82, 90, 90, 92, 92, 94, 95, 98, 102, 112, 113, 115, 123, 124, 131, 133, 138, 149, 153, 156, 171, 182, 186, 195, 212, 215, 236, 252, 258, 264, 265, 266, 267, 298, 370, 382, 408, 416, 830, 833, 835, 836, 838, 848, 1297, 1325, 1342, 1345, 1352, 1352, 1358, 1361, 1368, 1385, 1387, 1387], "q = (1, 0, 0)": [38, 43, 45, 53, 57, 61, 62, 66, 67, 73, 81, 91, 93, 94, 94, 97, 98, 101, 103, 105, 110, 121, 121, 124, 126, 139, 140, 151, 151, 161, 164, 181, 184, 194, 203, 215, 249, 252, 255, 258, 267, 268, 268, 298, 369, 382, 408, 416, 829, 833, 835, 836, 839, 848, 1293, 1334, 1337, 1342, 1348, 1353, 1356, 1361, 1364, 1384, 1386, 1402], "q = (1/2, 1/2, 1/2)": [47, 48, 56, 57, 57, 67, 69, 72, 76, 79, 80, 84, 86, 87, 90, 91, 95, 95, 100, 102, 115, 124, 125, 132, 136, 138, 139, 144, 153, 153, 165, 165, 180, 192, 200, 215, 239, 246, 256, 261, 268, 274, 281, 311, 370, 382, 407, 416, 829, 829, 834, 840, 845, 846, 1310, 1313, 1336, 1339, 1348, 1354, 1356, 1369, 1376, 1377, 1388, 1391]}, "dispersion_cm-1": {"(ζ, 0, 0)": {"ζ = 0": [0, 0, 0, 59, 60, 65, 66, 66, 71, 73, 73, 79, 80, 82, 97, 97, 98, 102, 102, 104, 107, 108, 121, 122, 140, 146, 147, 157, 164, 167, 171, 172, 184, 187, 194, 212, 236, 256, 259, 264, 266, 267, 276, 309, 369, 382, 407, 414, 829, 834, 834, 834, 841, 852, 1293, 1320, 1335, 1337, 1349, 1354, 1356, 1369, 1377, 1379, 1381, 1391], "ζ = 1/2*": [21, 26, 54, 60, 61, 62, 66, 67, 68, 75, 75, 80, 86, 91, 95, 98, 100, 101, 105, 106, 109, 109, 113, 125, 139, 144, 146, 155, 157, 160, 169, 170, 184, 188, 194, 212, 239, 253, 256, 259, 267, 273, 274, 310, 369, 382, 407, 415, 830, 833, 834, 835, 844, 849, 1294, 1327, 1335, 1338, 1351, 1351, 1356, 1366, 1372, 1382, 1385, 1394], "ζ = 1": [38, 43, 45, 53, 57, 61, 62, 66, 67, 73, 81, 91, 93, 94, 94, 97, 98, 101, 103, 105, 110, 121, 121, 124, 126, 139, 140, 151, 151, 161, 164, 181, 184, 194, 203, 215, 249, 252, 255, 258, 267, 268, 268, 298, 369, 382, 408, 416, 829, 833, 835, 836, 839, 848, 1293, 1334, 1337, 1342, 1348, 1353, 1356, 1361, 1364, 1384, 1386, 1402]}, "(0, ζ, 0)": {"ζ = 0": [0, 0, 0, 59, 60, 66, 66, 69, 69, 71, 73, 79, 80, 82, 92, 97, 98, 102, 102, 104, 108, 108, 121, 125, 140, 146, 147, 157, 164, 167, 171, 172, 184, 187, 194, 205, 236, 256, 257, 264, 267, 275, 276, 301, 369, 382, 407, 415, 829, 834, 834, 836, 838, 852, 1305, 1320, 1335, 1344, 1349, 1352, 1354, 1363, 1369, 1377, 1381, 1391], "ζ = 1/2*": [21, 27, 58, 59, 60, 62, 65, 66, 68, 76, 79, 79, 88, 91, 92, 93, 98, 98, 101, 106, 112, 117, 121, 126, 132, 139, 149, 151, 158, 162, 168, 171, 185, 190, 194, 210, 236, 247, 263, 264, 267, 267, 282, 302, 370, 381, 408, 416, 830, 832, 834, 836, 842, 849, 1309, 1317, 1338, 1344, 1351, 1351, 1355, 1362, 1369, 1383, 1385, 1388], "ζ = 1": [38, 43, 52, 55, 61, 61, 62, 62, 63, 69, 82, 90, 90, 92, 92, 94, 95, 98, 102, 112, 113, 115, 123, 124, 131, 133, 138, 149, 153, 156, 171, 182, 186, 195, 212, 215, 236, 252, 258, 264, 265, 266, 267, 298, 370, 382, 408, 416, 830, 833, 835, 836, 838, 848, 1297, 1325, 1342, 1345, 1352, 1352, 1358, 1361, 1368, 1385, 1387, 1387]}, "(0, 0, ζ)": {"ζ = 0": [0, 0, 0, 60, 65, 66, 66, 69, 70, 71, 73, 79, 80, 82, 92, 97, 97, 100, 102, 104, 108, 108, 113, 140, 146, 147, 151, 157, 164, 167, 172, 184, 187, 194, 203, 205, 236, 256, 257, 259, 265, 267, 276, 301, 369, 382, 407, 414, 830, 834, 834, 834, 836, 852, 1293, 1320, 1335, 1337, 1344, 1353, 1354, 1363, 1377, 1381, 1391, 1391], "ζ = 1/2*": [19, 20, 53, 56, 60, 62, 66, 67, 73, 74, 78, 78, 86, 88, 89, 97, 98, 100, 102, 106, 111, 113, 113, 129, 139, 148, 148, 153, 159, 167, 171, 173, 179, 197, 204, 213, 241, 255, 256, 259, 262, 266, 273, 302, 370, 382, 407, 414, 830, 834, 834, 835, 836, 851, 1296, 1319, 1335, 1339, 1344, 1353, 1355, 1363, 1372, 1385, 1386, 1399], "ζ = 1": [33, 35, 49, 52, 54, 55, 66, 68, 72, 73, 85, 85, 91, 91, 92, 96, 97, 99, 99, 110, 114, 115, 122, 126, 134, 134, 138, 147, 160, 166, 168, 173, 182, 194, 199, 215, 250, 255, 256, 258, 259, 267, 270, 302, 370, 382, 407, 414, 830, 834, 834, 836, 836, 850, 1297, 1317, 1334, 1341, 1346, 1353, 1356, 1363, 1363, 1386, 1389, 1402]}}, "density_of_states": {"bin_width_cm-1": 100, "percent_of_modes": [27, 26, 13, 4, 3, 0, 0, 0, 9, 0, 0, 0, 1, 17, 0]}, "mean_frequency_cm-1": 439, "mean_frequency_by_element_cm-1": {"K": 70, "Pb": 74, "Cu": 169, "N": 712, "O": 417}, "debye_temperature_of_the_mean_frequency_K": 842, "widest_gap_cm-1": 441, "branch_groups": [{"branches": 36, "range_cm-1": [0, 217], "kinetic_energy_percent": {"O": 56, "K": 17, "N": 13}}, {"branches": 7, "range_cm-1": [236, 283], "kinetic_energy_percent": {"O": 67, "N": 27}}, {"branches": 1, "range_cm-1": [298, 311], "kinetic_energy_percent": {"O": 44, "Cu": 40, "N": 15}}, {"branches": 1, "range_cm-1": [369, 371], "kinetic_energy_percent": {"N": 76, "O": 24}}, {"branches": 1, "range_cm-1": [381, 382], "kinetic_energy_percent": {"N": 77, "O": 22}}, {"branches": 2, "range_cm-1": [407, 416], "kinetic_energy_percent": {"N": 81, "O": 19}}, {"branches": 6, "range_cm-1": [829, 852], "kinetic_energy_percent": {"O": 79, "N": 21}}, {"branches": 12, "range_cm-1": [1293, 1402], "kinetic_energy_percent": {"N": 58, "O": 42}}], "zero_point_energy_meV_per_atom": 81.6, "vibrational_free_energy_meV_per_atom": {"50 K": 81, "100 K": 77, "200 K": 61, "298 K": 37, "600 K": -71, "1000 K": -266}, "vibrational_entropy_J_per_K_mol_atoms": {"50 K": 3.9, "100 K": 10.4, "200 K": 20.3, "298 K": 27.1, "600 K": 40.9, "1000 K": 52.4}, "isochoric_heat_capacity_J_per_K_mol_atoms": {"50 K": 6.8, "100 K": 12.1, "200 K": 16.1, "298 K": 18.0, "600 K": 21.5, "1000 K": 23.4}, "isochoric_specific_heat_at_298_K_J_per_g_K": 0.632, "mean_on_site_force_constant_N_per_m": {"K": 13, "Pb": 88, "Cu": 140, "N": 657, "O": 352}, "rms_displacement_along_one_axis_at_298_K_Å": {"K": 0.219, "Pb": 0.118, "Cu": 0.12, "N": 0.139, "O": 0.173}, "rms_displacement_along_one_axis_at_0_K_Å": {"K": 0.082, "Pb": 0.037, "Cu": 0.048, "N": 0.067, "O": 0.08}, "rms_displacement_by_axis_at_298_K_Å": {"K": {"a": 0.21, "b": 0.207, "c": 0.238}, "Pb": {"a": 0.115, "b": 0.115, "c": 0.123}, "Cu": {"a": 0.104, "b": 0.113, "c": 0.141}, "N": {"a": 0.143, "b": 0.133, "c": 0.142}, "O": {"a": 0.169, "b": 0.165, "c": 0.186}}}, "ground_state": {"method": "r²SCAN", "program": "dft", "energy_above_hull_meV_per_atom": 138, "magnetic_order": "ferromagnetic", "kind_of_order_is_decided_in_this_method": false}, "notes_on_the_results": {"notes": ["For the interpolation, each force constant, apart from the dipoles' part, which is summed by Ewald's method, is shared among its pair's periodic images, with weights that fall as the seventh power of their distance, and the shares are then adjusted to meet Born and Huang's conditions of rotational invariance and zero stress. That leaves the modes at the superlattice's own wavevectors as they were calculated.", "The optical frequencies at Γ are without the shift of the longitudinal modes, which takes none above the highest.", "The zone's boundary is listed only where a wave doubles the cell. The softest mode there has 45% of its kinetic energy on Pb, 29% on O, 14% on Cu and 12% on N, and moves the atoms mostly along b.", "The forces are those of its calculated ferromagnetic order at 0 K.", "The dispersion's lines are in the reciprocal axes of the conventional cell, and run from Γ up to the wave that doubles the primitive cell. A point with * is interpolated, which is least sure for the lowest branches, and can make a real mode imaginary, or an imaginary one real. At ζ = 0 the longitudinal modes have their shift for that direction.", "The remaining notes are on the crystal's structure and ground state.", "The crystal's relaxation began in space group Fm-3 with 22 atoms in the primitive cell, and didn't keep that symmetry.", "The magnetic order is undecided, since the lowest states are too close to rank with confidence. The spins lie 7.4 Å or more apart and hardly couple, so they would be paramagnetic at all but the lowest temperatures.", "Without a U, the gap in r²SCAN of a compound with moments on an open d shell can be several times too narrow."]}, "run_times": {"this_property": ["r²SCAN single point, 89 runs (spin-polarised): from 28 s (22 atoms, 6×6×6 k-mesh) to 3.1 min (44 atoms, 108 k-points) on 16 vCPUs (AMD EPYC), summing to 3.0 h.", "PBEsol+U single point, 4 runs (22 atoms, spin-polarised): from 6 s (16 k-points, light settings) to 14 s (3×3×3 k-mesh) on 4 vCPUs (AMD EPYC), summing to 40 s.", "PBEsol+U single point (22 atoms, 128 k-points, spin-polarised): 13 s on 16 vCPUs (AMD EPYC).", "PBEsol+U search for the lowest filling of the orbitals, 2 runs (22 atoms, 2×2×2 k-mesh, spin-polarised, light settings): 5 to 40 s each on 4 vCPUs (AMD EPYC).", "PBEsol+U relaxation, 2 runs (22 atoms, spin-polarised): 14 s (5×5×5 k-mesh, 2 steps) and 22 s (4×4×4 k-mesh, 7 steps) on 16 vCPUs (AMD EPYC).", "PBEsol+U single point with band energies, 3 runs (22 atoms, 5×5×5 k-mesh, spin-polarised): from 11 s (bands at 10 k-points) to 21 s (bands at 90 k-points) on 16 vCPUs (AMD EPYC), summing to 45 s.", "PBEsol+U DFPT permittivity and Born charges with their ground state (22 atoms, 5×5×5 k-mesh, 8×8×8 k-mesh for the field's response in a reduced basis, spin-polarised): 9.1 min on 16 vCPUs (AMD EPYC).", "phonopy, phonon spectrum and thermal properties from given force constants (22 atoms): 8 s on 4 vCPUs (AMD EPYC).", "phonopy, phonon spectrum and thermal properties from given force constants (22 atoms): 99 s on 1 vCPU (Intel Xeon).", "phonopy, phonon density of states from given force constants (22 atoms): 35 s on 1 vCPU (Intel Xeon).", "phonopy, phonon dispersion from given force constants (22 atoms): 1 s on 1 vCPU (Intel Xeon).", "Together these used 52 vCPU-hours."]}}